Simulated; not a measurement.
{"formula": "Mn3AuN", "space_group": "Pm-3m", "property": "Bader charges", "method": {"name": "r²SCAN, with Bader's analysis of the density", "program": "our DFT code", "known_error": "In our tests on over 100 crystals, our DFT code's and VASP's mean charges of an element differed by 0.01 e in the median, and by about 0.3 e at most, in perchlorates, where our DFT code's match a calculation with all the electrons."}, "notes": ["A Bader charge is not an oxidation state: in a salt it's usually smaller, and in an alloy it also counts how the atoms share the space.", "Our own script averages the atoms' charges, and gives any maximum of the density on a bond between two like atoms of a non-metal or metalloid to those atoms.", "Electrons between the atoms, as in an electride, count as an atom's unless the density has a maximum there.", "The values leave out spin–orbit coupling.", "The remaining notes are on the crystal's structure and ground state.", "r²SCAN can give a metal moments that are too large, or that the real one lacks, and can choose the wrong order.", "r²SCAN's large moments on Mn made several metals' volumes over 5% too large in our tests."], "caution": "The crystal's structure or ground state is in some doubt; see the notes after the results.", "structure": {"cell": {"a": 4.017}, "sites": [["Mn", "3c", 0, 0.5, 0.5], ["Au", "1a", 0, 0, 0], ["N", "1b", 0.5, 0.5, 0.5]], "relaxed_in": "r²SCAN", "starting_structure": "a calculated one from the Materials Cloud three-dimensional crystals database, as copied in the data set Massive Atomic Diversity"}, "values": {"mean_charges_e": {"Mn": 1.02, "Au": -1.42, "N": -1.65}, "mean_basin_volumes_Å3": {"Mn": 10.4, "Au": 23.7, "N": 9.9}}, "ground_state": {"method": "r²SCAN", "program": "our DFT code", "energy_above_hull_meV_per_atom": 0, "magnetic_order": "ferromagnetic", "kind_of_order_is_decided_in_this_method": false}, "notes_on_the_results": {"notes": ["The remaining notes are on the crystal's structure and ground state.", "The magnetic order is undecided, since the lowest states are too close to rank with confidence."]}, "run_times": {"this_property": ["Our DFT code, r²SCAN single point with Bader charges (5 atoms, 12×12×12 k-mesh, spin-polarised): 33 s on 4 vCPUs (Intel Xeon)."]}}